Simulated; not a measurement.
{"formula": "ScTiAg4", "space_group": "P4/mmm", "property": "Bader charges", "method": {"name": "r²SCAN, with Bader's analysis of the density", "program": "our DFT code", "known_error": "In our tests on over 100 crystals, our DFT code's and VASP's mean charges of an element differed by 0.01 e in the median, and by about 0.3 e at most, in perchlorates, where our DFT code's match a calculation with all the electrons."}, "notes": ["Sites are numbered by element in the order of the structure's list, and are given only where an element's atoms differ by 0.05 e or more.", "A Bader charge is not an oxidation state: in a salt it's usually smaller, and in an alloy it also counts how the atoms share the space.", "Our own script averages the atoms' charges, and gives any maximum of the density on a bond between two like atoms of a non-metal or metalloid to those atoms.", "Electrons between the atoms, as in an electride, count as an atom's unless the density has a maximum there.", "The remaining notes are on the crystal's structure and ground state.", "r²SCAN can give a metal moments that are too large, or that the real one lacks, and can choose the wrong order."], "values": {"mean_charges_e": {"Sc": 1.58, "Ti": 1.36, "Ag": -0.73}, "charges_of_unlike_sites_e": {"Ag1": -0.68, "Ag2": -0.79}, "mean_basin_volumes_Å3": {"Sc": 11.2, "Ti": 11.7, "Ag": 20.9}}, "structure": {"cell": {"a": 3.464, "c": 8.865}, "sites": [["Sc", "1a", 0, 0, 0], ["Ti", "1d", 0.5, 0.5, 0.5], ["Ag", "2g", 0, 0, 0.3374], ["Ag", "2h", 0.5, 0.5, 0.1721]], "relaxed_in": "r²SCAN", "starting_structure": "a calculated one from the Open Quantum Materials Database"}, "ground_state": {"method": "r²SCAN", "program": "our DFT code", "energy_above_hull_meV_per_atom": 51, "magnetic_order": "antiferromagnetic"}, "run_times": {"this_property": ["Our DFT code, r²SCAN single point with Bader charges (12 atoms, 392 k-points, spin-polarised): 43 s on 16 vCPUs (AMD EPYC)."]}}